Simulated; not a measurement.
{"title": "Dissociative adsorption, on bare W(110): NH₃ dissociates at a bond to H", "sort": "dissociative adsorption", "process": "Steps of this sort occur in chemical vapour and atomic layer deposition. These molecules and this surface are one of many combinations that were calculated for comparison, and need not be a working process.", "equation": "NH₃ → NH₂* + H*", "notation": "A star marks what is bound to the surface.", "surface": "bare W(110)", "molecules": ["NH₃, ammonia"], "series": [{"series": "on several surfaces: NH₃ dissociates at a bond to H", "what_changes": "the surface", "here": "bare W(110)"}, {"series": "on bare W(110): HY dissociates at a bond to H", "what_changes": "the molecule HY", "here": "NH₃"}], "method": {"slab": "The slab was cut from the bulk crystal, with 4 atomic layers. The lowest 2 are held at the bulk's places. The cell has r²SCAN+rVV10's own lattice constants. For this record DFT relaxed all but the 32 held atoms of the slab's 64 (W₆₄), in a periodic cell of 10.95 by 10.95 Å at 109° (1.13 nm²) that is 22.5 Å high.", "dft": "Plane-wave PAW DFT in our DFT code, with a cutoff of 510 eV (around which the plane waves fade out), a 3×3 mesh of k-points centred on Γ, Gaussian smearing of 0.2 eV and a dipole correction. Each gas is one molecule in a box, at the same cutoff. Structures were converged on r²SCAN+rVV10's own forces, to 0.03 eV/Å unless a doubt says otherwise, by our optimiser, in which a learned potential only chooses the next point. Each energy is then a single point with a search for lower electronic states, magnetic ones included. The values in rev-vdW-DF2 and RPBE are such single points on r²SCAN+rVV10's structures, and not those methods' own minima or saddles. RPBE has no dispersion term, so can put a state that dispersion binds, as it does a large adsorbed molecule, far too high.", "search": "Paths were searched with the potential PET-MAD (PET-MAD-S 1.6, learned from r²SCAN without spin), with D3(BJ) added. From 3 choices of reacting atoms it relaxed 211 poses with the bonds half made, tried to climb from 23 of them to saddles, and drove the bonds from 20 other starts, and found 43 paths, repeats included. The choices were of these sorts: over one W atom; with the molecule's H brought to a W atom bonded to ten W, and its N to a W atom bonded to ten W. A second learned potential made 146 further searches for saddles and relaxed 200 poses of the adsorbed gas. The path that is given began as the second potential's proposal. 9 of the lowest paths were then tried in DFT. The record gives one that runs downhill from the gas if there is one, and otherwise the lowest, preferring those without side reactions. Each saddle has a negative curvature in DFT, and was followed down on both sides. A lower path, or another reaction altogether, may exist. Any barrier between the gas and the path's start wasn't searched for in DFT.", "zero_point_terms": "They are harmonic, from the vibrations of 5 atoms at and around the reacting bonds, with all the others held. Each is for r²SCAN+rVV10's own states, and needn't suit a method whose value is between others.", "warnings": "The optimiser's points go through the program's interface for dynamics, which can warn of a trajectory's energy whenever the search jumps to an unrelated structure. A real change of electronic state at a given structure shows against its single point, and is then listed as a doubt."}, "known_errors": ["This sort of step missed our check against measurements. Against 10 barriers from the gas to the dissociation of H₂, CH₄ and NH₃ on elemental metals, derived from experiments, r²SCAN+rVV10 was off by 0.34 eV on average (55% of their mean size), and too low in 9. Of 24 differences over 0.3 eV between those cases, r²SCAN+rVV10 had the right sign in 24, and was off by 0.26 eV (35%) on average. Most of the references are for a rigid face, where ours relaxes. That of H₂ on Ru is on the way in from the gas, where ours is a later saddle. No precursor was checked.", "In 97 random steps of this kind, searched with one potential, a second search with twice the tries found a path more than 0.1 eV lower, or one with no barrier, in 16, where barriers averaged 0.9 eV. Three slower ones hadn't ended, and neither search can find a mechanism that wasn't among its routes.", "On our structures, mostly of non-metals, VASP's single points repeated 133 of r²SCAN+rVV10's barriers to 0.008 eV on average (1% of their mean size), and 159 reaction energies to 0.012 eV (1%). A finer k-mesh moved such values by under 0.01 eV on average (under 1%), and by 0.17 eV at most.", "Energies are electronic ones, extrapolated to no smearing, with no zero-point, thermal or entropy terms and no spin–orbit coupling. They hold for this slab and coverage, and the slab's size wasn't varied for this case."], "reacting_bonds": {"site_and_mechanism": "over one W atom", "bonds_to_break": ["H66–N65"], "pairs_that_the_search_drew_together": ["H66–W52", "N65–W52"]}, "outcome": "One saddle was found on the path.", "values": [{"quantity": "barrier", "definition": "The energy of the saddle less that of the path's start.", "eV": {"r²SCAN+rVV10": 0.86, "rev-vdW-DF2": 0.87, "RPBE": 1.01}, "agreement": "The slab's 2 methods with dispersion span 0.01 eV, or 1% of r²SCAN+rVV10's value.", "zero_point_term_to_add_eV": {"r²SCAN+rVV10": -0.19}}, {"quantity": "saddle's energy from the gas", "definition": "The energy of the saddle less that of the reactants apart. It's negative where the saddle lies below the gas's level.", "eV": {"r²SCAN+rVV10": -0.48, "rev-vdW-DF2": -0.34, "RPBE": 0.26}, "agreement": "The slab's 2 methods with dispersion agree on the sign, and span 0.14 eV, or 29% of r²SCAN+rVV10's value. RPBE, without dispersion, has the opposite sign to r²SCAN+rVV10.", "zero_point_term_to_add_eV": {"r²SCAN+rVV10": -0.08}}, {"quantity": "reverse barrier", "definition": "The energy of the saddle less that of the path's end.", "eV": {"r²SCAN+rVV10": 1.82, "rev-vdW-DF2": 1.72, "RPBE": 1.69}, "agreement": "The slab's 2 methods with dispersion span 0.10 eV, or 5% of r²SCAN+rVV10's value.", "zero_point_term_to_add_eV": {"r²SCAN+rVV10": -0.05}}, {"quantity": "adsorption energy", "definition": "The energy of the path's start less that of the reactants apart. It's negative where the gas binds, before it reacts. Only places near the reacting sites were searched.", "eV": {"r²SCAN+rVV10": -1.34, "rev-vdW-DF2": -1.21, "RPBE": -0.75}, "agreement": "The slab's 2 methods with dispersion agree on the sign, and span 0.13 eV, or 10% of r²SCAN+rVV10's value. RPBE, without dispersion, has the same sign as r²SCAN+rVV10.", "zero_point_term_to_add_eV": {"r²SCAN+rVV10": 0.11}}, {"quantity": "reaction energy", "definition": "The energy of the path's end less that of the reactants apart. It's negative where the step releases energy. The product is the minimum in which this path ends, and may not be the lowest.", "eV": {"r²SCAN+rVV10": -2.3, "rev-vdW-DF2": -2.06, "RPBE": -1.43}, "agreement": "The slab's 2 methods with dispersion agree on the sign, and span 0.24 eV, or 10% of r²SCAN+rVV10's value. RPBE, without dispersion, has the same sign as r²SCAN+rVV10.", "zero_point_term_to_add_eV": {"r²SCAN+rVV10": -0.03}}], "rate_constants": {"about": "log₁₀ of rates in s⁻¹ over one saddle at one site, by harmonic transition-state theory. Each takes its method's energies, and r²SCAN+rVV10's quantum vibrations of the atoms that the zero-point terms cover, with those under 50 cm⁻¹ raised to that. The spread is that of the methods with dispersion. It isn't the whole error, since tunnelling, other paths, anharmonic motion and the other atoms' entropy are left out. None is given where a barrier is too low for the theory, or from a molecule that the method binds by under 3kT. They haven't been checked against measurements, and aren't rates of growth or etching.", "tables": [{"of": "From the path's start over the saddle. The molecule can desorb instead, so this doesn't rank gases by how readily they react.", "rates": [{"celsius": 100, "log10_per_second": {"r²SCAN+rVV10": 2.8, "rev-vdW-DF2": 2.7, "RPBE": 0.8}, "spread_in_decades": 0.1}, {"celsius": 200, "log10_per_second": {"r²SCAN+rVV10": 4.7, "rev-vdW-DF2": 4.7, "RPBE": 3.1}, "spread_in_decades": 0.0}, {"celsius": 300, "log10_per_second": {"r²SCAN+rVV10": 6.0, "rev-vdW-DF2": 6.0, "RPBE": 4.7}, "spread_in_decades": 0.0}, {"celsius": 400, "log10_per_second": {"r²SCAN+rVV10": 6.9, "rev-vdW-DF2": 6.9, "RPBE": 5.8}, "spread_in_decades": 0.0}]}, {"of": "Backwards from the path's end over the saddle.", "rates": [{"celsius": 100, "log10_per_second": {"r²SCAN+rVV10": -11.0, "rev-vdW-DF2": -9.6, "RPBE": -9.2}, "spread_in_decades": 1.4}, {"celsius": 200, "log10_per_second": {"r²SCAN+rVV10": -5.9, "rev-vdW-DF2": -4.8, "RPBE": -4.4}, "spread_in_decades": 1.1}, {"celsius": 300, "log10_per_second": {"r²SCAN+rVV10": -2.5, "rev-vdW-DF2": -1.6, "RPBE": -1.3}, "spread_in_decades": 0.9}, {"celsius": 400, "log10_per_second": {"r²SCAN+rVV10": -0.1, "rev-vdW-DF2": 0.6, "RPBE": 0.8}, "spread_in_decades": 0.7}]}]}, "notes": ["A separate search over sites and conformers found no product of this equation alone that lies more than 0.05 eV below this path's."], "states": {"about": "All of these are r²SCAN+rVV10's, unless a key names another method. An atom's number is its place in the cell, and a bonded neighbour is any atom within about 1.3 times the sum of the covalent radii, which at a saddle can be a mere contact. Energies count from the surface before the step, with any arriving gas far away. An imaginary wavenumber is from DFT's curvature along a direction that the optimiser's model gave, so its size is a lower limit. Stiff vibrations are the harmonic ones above 1300 cm⁻¹, of the atoms around the reacting bonds alone. Where a molecule has no bound empty level, its LUMO is a state of its box. A d band's centre is taken from 10 eV below the Fermi level to 5 eV above. The dipole is the whole cell's, and is positive where its positive end is on top.", "in_order": [{"state": "the surface before the step", "is": "a minimum", "bonded_neighbours_Å": {"W52": "10 W at 2.68 to 3.16"}, "bader_charges_e": {"W52": -0.06}, "work_function_eV": 4.99, "d_band_centres_from_the_fermi_level_eV": {"W52": -0.2}, "dipole_e_Å": 0.06}, {"state": "the arriving gas", "is": "a molecule of NH₃", "lengths_Å": {"H66–N65": 1.01}, "stiff_vibrations_per_cm": [1669, 1671, 3472, 3592, 3593], "bonded_neighbours_Å": {"N65": "H67 1.01, H66 1.01, H68 1.01", "H66": "N65 1.01"}, "bader_charges_e": {"N65": -1.05, "H66": 0.35}, "homo_lumo_gap_eV": {"r²SCAN+rVV10": 6.23}}, {"state": "the path's start", "is": "a minimum", "energy_eV": -1.34, "lengths_Å": {"H66–N65": 1.02, "H66–W52": 3.37, "N65–W52": 3.67}, "stiff_vibrations_per_cm": [1621, 1627, 3420, 3538, 3544], "bonded_neighbours_Å": {"W52": "10 W at 2.66 to 3.19", "N65": "H67 1.02, H68 1.02, H66 1.02, W51 2.27", "H66": "N65 1.02"}, "bader_charges_e": {"W52": -0.09, "N65": -1.15, "H66": 0.41, "sum over the atoms from the gas": 0.07}, "work_function_eV": 4.2, "dipole_e_Å": 0.55, "other_bonds_since_the_reactants": "W51–N65 formed"}, {"state": "the saddle", "is": "a saddle", "energy_eV": -0.48, "lengths_Å": {"H66–N65": 1.31, "H66–W52": 1.95, "N65–W52": 2.44}, "imaginary_wavenumber_per_cm": 1300, "stiff_vibrations_per_cm": [1479, 1627, 3393, 3482], "bonded_neighbours_Å": {"W52": "H66 1.95, N65 2.44, 10 W at 2.69 to 3.22", "N65": "H68 1.02, H67 1.02, H66 1.31, W51 2.23, W52 2.44", "H66": "N65 1.31, W52 1.95"}, "bader_charges_e": {"W52": 0.06, "N65": -1.2, "H66": 0.09, "sum over the atoms from the gas": -0.3}, "work_function_eV": 4.43, "dipole_e_Å": 0.4, "other_bonds_since_the_reactants": "W51–N65 formed"}, {"state": "the path's end", "is": "a minimum", "energy_eV": -2.3, "lengths_Å": {"H66–N65": 2.78, "H66–W52": 2.97, "N65–W52": 2.17}, "stiff_vibrations_per_cm": [1335, 1556, 3441, 3521], "bonded_neighbours_Å": {"W52": "N65 2.17, 10 W at 2.71 to 3.25", "N65": "H68 1.01, H67 1.02, W51 2.16, W52 2.17", "H66": "W64 1.89, W63 1.90"}, "bader_charges_e": {"W52": 0.3, "N65": -1.3, "H66": -0.48, "sum over the atoms from the gas": -1.01}, "work_function_eV": 4.59, "dipole_e_Å": 0.3, "other_bonds_since_the_reactants": "W51–N65, W63–H66 and W64–H66 formed"}]}, "structures": {"about": "Positions in Å of the reacting groups and the atoms that hold them, with the vacuum along +z. The slab is periodic in its plane, so two bonded atoms may be printed a cell apart. The minima and saddles are r²SCAN+rVV10's.", "the path's start": "W51 5.48 0.00 12.77; W52 4.57 2.60 12.62; W63 2.72 -0.01 12.63; W64 1.83 2.58 12.65; N65 5.48 -0.01 15.04; H66 4.85 0.71 15.40; H67 5.17 -0.91 15.40; H68 6.41 0.18 15.41", "the saddle": "W51 5.50 0.01 12.74; W52 4.54 2.58 12.67; W63 2.68 -0.05 12.59; W64 1.83 2.56 12.67; N65 4.78 1.07 14.56; H66 3.74 1.80 14.26; H67 4.20 0.45 15.13; H68 5.48 1.49 15.17", "the path's end": "W51 5.49 0.01 12.74; W52 4.59 2.61 12.71; W63 2.70 -0.04 12.64; W64 1.81 2.54 12.68; N65 5.02 1.32 14.40; H66 2.27 1.25 13.97; H67 4.21 1.13 14.98; H68 5.81 1.50 15.01"}, "run_times": ["search for the step's paths with the learned potential PET-MAD and D3(BJ) (68 atoms): 922 s on 16 vCPUs (AMD EPYC).", "first guesses at the step's saddles with the learned potential PET-MAD and D3(BJ) (68 atoms): 137 s on 16 vCPUs (Intel Xeon).", "searches for saddles and their ends with a learned potential, and not DFT, 3 runs (68 atoms): 9 to 94 s each on one shared H100.", "turning groups about their bonds, with no energies: 2 s on 4 vCPUs (AMD EPYC).", "relaxations with a learned potential, and not DFT, 2 runs (68 atoms): 11 to 32 s each on one shared H100.", "checks of the proposed structures with the learned potential PET-MAD and D3(BJ), 2 runs (68 atoms): 15 to 41 s each on 8 vCPUs (AMD EPYC, Intel Xeon).", "r²SCAN+rVV10 relaxation in our DFT code, with the learned potential PET-MAD choosing the steps, 7 runs (64 to 68 atoms): 97 to 373 s each on 16 vCPUs (AMD EPYC, Intel Xeon).", "r²SCAN+rVV10 single point in our DFT code, with a search for lower electronic states, 10 runs (64 to 68 atoms): 414 to 1,014 s each on 16 vCPUs (AMD EPYC, AMD EPYC 9755, Intel Xeon, Intel Xeon 6975P-C).", "r²SCAN+rVV10 relaxation of a molecule in our DFT code, with the learned potential PET-MAD choosing the steps (4 atoms): 14 s on 8 vCPUs (AMD EPYC).", "r²SCAN+rVV10 single point of a molecule in our DFT code, with a search for lower electronic states (4 atoms): 14 s on 8 vCPUs (AMD EPYC).", "r²SCAN+rVV10 search for saddles and their ends in our DFT code, with the learned potential PET-MAD choosing the steps (68 atoms): 4,791 s on 16 vCPUs (Intel Xeon).", "search for the lowest product with the learned potential PET-MAD and D3(BJ) (68 atoms): 358 s on 16 vCPUs (AMD EPYC).", "rev-vdW-DF2 single point of a molecule in our DFT code, with a search for lower electronic states (4 atoms): 11 s on 8 vCPUs (AMD EPYC).", "RPBE single point of a molecule in our DFT code, with a search for lower electronic states (4 atoms): 7 s on 8 vCPUs (AMD EPYC).", "rev-vdW-DF2 single point in our DFT code, with a search for lower electronic states (64 atoms): 319 s on 16 vCPUs (AMD EPYC).", "RPBE single point in our DFT code, with a search for lower electronic states (64 atoms): 375 s on 16 vCPUs (AMD EPYC).", "rev-vdW-DF2 single points on 3 structures in our DFT code, with a search for lower electronic states (68 atoms): 1,341 s on 16 vCPUs (AMD EPYC).", "RPBE single points on 3 structures in our DFT code, with a search for lower electronic states (68 atoms): 932 s on 16 vCPUs (AMD EPYC).", "r²SCAN+rVV10 force constants by finite differences in our DFT code, 4 runs (64 to 68 atoms): 190 to 1,696 s each on 16 vCPUs (Intel Xeon, Intel Xeon 6975P-C).", "r²SCAN+rVV10 force constants by finite differences in our DFT code (4 atoms): 47 s on 8 vCPUs (AMD EPYC)."]}